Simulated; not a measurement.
{"formula": "Tl2CdSnSe4", "space_group": "I-42m", "property": "the gap in a hybrid made for molecules, with unscreened exchange at long range", "method": {"name": "a long-range corrected hybrid, starting from the crystal as relaxed in r²SCAN+rVV10", "program": "dft", "settings": {"hybrid": "CAM-B3LYP"}, "run_in": "CAM-B3LYP", "as_run": ["The DFT code calculated the crystal as relaxed in r²SCAN+rVV10, with no atom moved, in CAM-B3LYP, which has 19% exact exchange at short range and 65% at long range, with parameters fitted to molecules."], "in_general": "CAM-B3LYP (Yanai et al., 2004) and LC-ωPBE (Vydrov and Scuseria, 2006) lack a crystal's screening. Spin–orbit coupling and zero-point motion are left out. Allowing for those, in our tests CAM-B3LYP's gaps were 1 to 3 eV too wide in semiconductors and main-group oxides, and LC-ωPBE's 4 to 5, reaching 5 and 7 with partly filled d shells. CAM-B3LYP was within about 1 eV in alkali halides and alkaline-earth fluorides. The DFT code gives the levels and the moments. Our own scripts find the band edges, taking levels between the k-mesh's points from a like hybrid of shorter range.", "caveats": ["Spin–orbit coupling, which is left out, may narrow this gap. In our tests on 202 insulators with thallium, pooled over methods from PBE and r²SCAN to hybrids and G₀W₀, it took 0.15 eV off the gap in the median, and up to 1.0."]}, "notes": ["The DFT code calculated the crystal as relaxed in r²SCAN+rVV10, with no atom moved, in CAM-B3LYP, which has 19% exact exchange at short range and 65% at long range, with parameters fitted to molecules."], "structure": {"cell": {"a": 8.045, "c": 6.885}, "sites": [["Tl", "4c", 0, 0.5, 0], ["Cd", "2a", 0, 0, 0], ["Sn", "2b", 0, 0, 0.5], ["Se", "8i", 0.1739, 0.1739, 0.2655]], "relaxed_in": "r²SCAN+rVV10", "starting_structure": "a calculated one, made by putting other elements into a structure from the Materials Project or the Crystallography Open Database and relaxing it with the learned potential PET-OMat"}, "values": {"band_gap_by_CAM-B3LYP_in_eV": 3.49}, "notes_on_the_results": {"notes": ["Band gap (CAM-B3LYP): 3.49 eV, direct, at the zone-boundary point k = (1, 0, 0). Spin–orbit coupling, which is left out, may narrow this gap. In our tests on 202 insulators with thallium, pooled over methods from PBE and r²SCAN to hybrids and G₀W₀, it took 0.15 eV off the gap in the median, and up to 1.0. r²SCAN+rVV10's own gap is 0.92 eV, and direct. Here k is in the reciprocal axes of the conventional cell."]}, "run_times": {"this_calculation": ["CAM-B3LYP single point (8 atoms, 4×4×4 k-mesh): 62 s on 16 vCPUs (AMD EPYC).", "The DFT code, double-range-separated hybrid single point with band energies (8 atoms, 4×4×4 k-mesh, bands at 2 k-points): 62 s on 16 vCPUs (AMD EPYC).", "Together these used 33 vCPU-minutes."]}}